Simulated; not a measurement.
{"formula": "C6H6N2O4S", "space_group": "P2_1", "property": "band gap under pressure", "method": {"name": "r²SCAN+rVV10, from cells of slightly less and more volume with the shape and atoms relaxed, at 0 K", "program": "dft", "known_error": "In our tests of r²SCAN on nine mostly stiff crystals without moments, the gap's dE/d ln V was on average 1.0 eV from the measured one and its dE/dP 7 meV per GPa, though a soft crystal's error per GPa can be many times that."}, "notes": ["Its molecules, chains or layers are only weakly bound to one another, so the modulus, and any slope per GPa, is rough.", "The remaining notes are on the crystal's structure and ground state.", "In a crystal of molecules, the gap in r²SCAN+rVV10 was typically 35 to 45% narrower than by G₀W₀ in our tests."], "caution": "Some of these results are doubtful; see the notes after them.", "values": {"gap_slope_with_pressure_meV_per_GPa": -61.0, "gap_slope_with_log_volume_eV": 0.88, "least_direct_gap_slope_with_log_volume_eV": 0.88, "hydrostatic_bulk_modulus_GPa": 14.4}, "structure": {"cell": {"a": 6.777, "b": 7.993, "c": 7.457, "beta": 108.54}, "sites": [["C", "2a", 0.0283, 0, 0.2886], ["C", "2a", 0.084, 0.3004, 0.31], ["C", "2a", 0.1027, 0.8185, 0.8348], ["C", "2a", 0.1473, 0.1391, 0.37], ["C", "2a", 0.1587, 0.5233, 0.8564], ["C", "2a", 0.2259, 0.6835, 0.9198], ["H", "2a", 0.0806, 0.875, 0.3372], ["H", "2a", 0.1747, 0.4094, 0.3725], ["H", "2a", 0.2526, 0.4155, 0.9186], ["H", "2a", 0.3706, 0.7043, 0.0323], ["H", "2a", 0.4122, 0.7193, 0.6122], ["H", "2a", 0.4456, 0.5061, 0.6421], ["O", "2a", 0.0649, 0.1056, 0.8135], ["O", "2a", 0.3331, 0.0055, 0.0295], ["O", "2a", 0.3913, 0.9527, 0.6346], ["O", "2a", 0.4296, 0.2608, 0.6638], ["N", "2a", 0.172, -0.0113, 0.8971], ["N", "2a", 0.4312, 0.6069, 0.5551], ["S", "2a", 0.3917, 0.1134, 0.547]], "relaxed_in": "r²SCAN+rVV10", "starting_structure": "one from the Crystallography Open Database, whose cell is measured, but whose atoms' places may be assumed or poorly refined"}, "ground_state": {"method": "r²SCAN+rVV10", "program": "dft", "energy_above_hull_meV_per_atom": 393, "band_gap_eV": 3.22, "magnetic_order": "none"}, "notes_on_the_results": {"notes": ["With 2% less and more volume (steps of 0.02 in ln V), and the shape and atoms relaxed, the pressure changes by +0.31 and −0.27 GPa, which is a bulk modulus of 14.4 GPa. Each 1% of volume changes a by 0.59%, b by 0.17% and c by 0.34%, and the angles too.", "The r²SCAN+rVV10 gap changes by −17 meV when squeezed and by +18 meV when stretched, so dE/d ln V is 0.88 eV and dE/dP is −61.0 meV per GPa.", "The gap stays direct, so the least direct gap has nearly the same slope.", "A slope of under 1 eV in the volume is within the method's error, so even its sign is unsure.", "The remaining notes are on the crystal's structure and ground state.", "Its volume ends 7% smaller than in the measured structure from which it began. The calculation leaves out thermal and zero-point expansion."]}, "run_times": {"this_property": ["r²SCAN+rVV10 relaxation in a fixed cell, 9 runs (38 atoms, 120 k-points): from 28 s (6 steps) to 2.8 min (9 steps) on 16 vCPUs, summing to 9.6 min.", "r²SCAN+rVV10 single point with band energies, 3 runs (38 atoms, 24 k-points): from 15 s (bands at 39 k-points) to 33 s (bands at 40 k-points) on 16 vCPUs (Intel Xeon), summing to 65 s.", "Together these used 2.8 vCPU-hours."]}}